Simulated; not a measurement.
{"formula": "CaY2Ag3", "space_group": "P-3m1", "property": "plasma frequency and Fermi velocity", "method": {"name": "r²SCAN", "program": "The DFT code and BoltzTraP2 26.3.1", "known_error": "In our tests on 28 metals, its plasma frequencies missed the measured ones by 13% in the median and were mostly too high, most of all in the magnets Fe and FeSn, at 1.7 and 2.6 times the measured."}, "notes": ["BoltzTraP2 interpolated the bands from 1429 irreducible k-points. The sums over the Fermi surface are at 300 K, without spin–orbit coupling. The plasma frequency is Drude's, unscreened. All electrons are taken to have one mean free path λ, which isn't calculated. Correlations that make electrons heavier are left out."], "caution": "The crystal's structure or ground state is in some doubt; see the notes after the results.", "structure": {"cell": {"a": 5.14, "c": 12.623}, "sites": [["Ca", "2d", "1/3", "2/3", 0.1675], ["Y", "1a", 0, 0, 0], ["Y", "1b", 0, 0, 0.5], ["Y", "2d", "1/3", "2/3", 0.668], ["Ag", "2c", 0, 0, 0.2536], ["Ag", "2d", "1/3", "2/3", 0.4237], ["Ag", "2d", "1/3", "2/3", 0.9191]], "relaxed_in": "r²SCAN", "starting_structure": "a calculated one from the Alexandria database"}, "values": {"plasma_frequency_eV": 4.02, "rms_fermi_velocity_1e5_m_per_s": 4.86, "resistivity_times_mean_free_path_1e-16_ohm_m2": 15.7, "lowest_plasma_frequency_eV": 3.58, "highest_plasma_frequency_eV": 4.22, "resistivity_times_mean_free_path_along_best_axis_1e-16_ohm_m2": 14.4, "resistivity_times_mean_free_path_along_worst_axis_1e-16_ohm_m2": 19.1}, "ground_state": {"method": "r²SCAN", "program": "dft", "energy_above_hull_meV_per_atom": 17, "magnetic_order": "none"}, "notes_on_the_results": {"notes": ["The plasma frequency is 4.22 eV in the ab plane and 3.58 along c, with a root mean square of 4.02. On their own k-mesh, these sums have 0.63 states per eV and atom at the Fermi level.", "The resistivity times λ is 14.4 × 10⁻¹⁶ Ω m² in the ab plane and 19.1 along c, with a harmonic mean of 15.7.", "The remaining notes are on the crystal's structure and ground state.", "Another structure of this formula, one from Alexandria in space group P4/mmm, lies 6 meV per atom below the crystal."]}, "run_times": {"this_property": ["r²SCAN single point with band energies, 10 runs (12 atoms, 243 k-points): from 6 s (bands at 31 k-points) to 52 s (bands at 619 k-points) on 16 vCPUs, summing to 4.0 min.", "BoltzTraP2, band interpolation and Boltzmann transport, 5 runs (12 atoms): from 3 s (7 bands, 31 irreducible k-points) to 13 s (8 bands, 1,429 irreducible k-points) on 4 vCPUs (Intel Xeon), summing to 32 s.", "Together these used 65 vCPU-minutes."]}}